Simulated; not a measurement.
{"formula": "Mg6In2N", "space_group": "Fm-3m", "property": "optical response and colour of a metal", "method": {"name": "r²SCAN", "program": "dft", "known_error": "In our tests on 21 metals, its reflectance near 633 nm missed the measured one by 4 percentage points in the median, but by 19 to 28 in copper, TiN and AuAl₂, and in an earlier test by 38 in VN."}, "notes": ["The spectrum is that of independent particles, without local fields or spin–orbit coupling. The free electrons' damping isn't calculated, but taken as 0.1 eV. The transitions between bands are smeared by 0.1 eV, and their lifetimes, which would smooth peaks and dips, are left out.", "A reflectance is a flat surface's at normal incidence, and the colour is that of its mirror reflection in daylight. They and ε are means over polarisations. The film is free-standing and has that mean ε, and the sunlight is AM1.5G. The sphere is far smaller than the wavelength, and a value for a range is a mean over photon energy. The dip is the lowest clear local minimum from 390 to 750 nm, and its place is only rough.", "The lowest plasmon is taken as the first energy at which ε₁ rises through zero with an ε₂ under 2, or under 5 if that zero is sharp. The strongest peak of energy loss can lie far higher. Over 8 eV ε₁ often grazes zero, so the plasmon can be many eV wide, and another zero could have counted. Its energy hasn't been tested against measurement."], "values": {"unscreened_plasma_energy_of_free_electrons_eV": 5.37, "lowest_plasmon_eV": 12.25, "interband_onset_eV": null, "reflectance_percent": {"450 nm": 65, "550 nm": 57, "633 nm": 59, "650 nm": 57}, "permittivity_at_633_nm": {"ε1": -5.0, "ε2": 20}, "dip_in_reflectance": {"wavelength_nm": 690, "reflectance_percent": 55}, "interband_ε2": {"0.5 eV": 107, "0.75 eV": 45, "1 eV": 23, "1.25 eV": 11, "1.5 eV": 13, "2 eV": 19, "3 eV": 12, "5 eV": 2.8}, "plasmonic_quality_−ε1/ε2_at_633_nm": 0.25, "colour_CIELAB": {"L*": 81, "a*": 2, "b*": -6, "C*": 6}, "sunlight_absorbed_by_an_opaque_piece_percent": 30, "daylight_through_a_10_nm_film_percent": 23, "absorption_of_a_small_sphere_in_water_um2_per_um3": {"400 to 700 nm": 14, "700 to 1350 nm": 5.8}, "mean_interband_ε2_from_800_to_2500_nm": 32}, "structure": {"cell": {"a": 8.832}, "sites": [["Mg", "24e", 0.244, 0, 0], ["In", "8c", 0.25, 0.25, 0.25], ["N", "4a", 0, 0, 0]], "relaxed_in": "r²SCAN", "starting_structure": "a calculated one from the Alexandria database"}, "ground_state": {"method": "r²SCAN", "program": "dft", "energy_above_hull_meV_per_atom": 38, "magnetic_order": "none"}, "notes_on_the_results": {"notes": ["With the transitions between bands, the lowest plasmon lies at 12.25 eV, where the mean ε₁ rises through zero and ε₂, with the free electrons' part, is 0.28.", "Up to 8 eV, the mean ε₂ of the transitions between bands has a local peak of 19 at 2.4 eV. It is already over 1 at 0.3 eV, the lowest energy that is looked at, so no onset is given. A clear window, in which it stays under 1 just above the plasmon, is looked for only where the plasmon lies under 5 eV.", "The absorption of a small sphere of it in water has no strong, clear peak between 0.5 and 5 eV, but rises to 147 μm² per μm³ by 5 eV. The sphere's plasmon needs ε₁ near −3.5 and a small ε₂."]}, "run_times": {"this_property": ["r²SCAN single point with independent-particle optics (9 atoms, 7×7×7 k-mesh, 51 empty bands): 5.5 min on 4 vCPUs (AMD EPYC)."]}}